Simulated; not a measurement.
{"material": "amorphous C₆₇H₃₃ at 2.518 g/cm³", "family": "covalent amorphous films", "design": {"base": "C", "second": "H", "second_percent": 33, "third": null, "third_percent": 0, "fourth": null, "fourth_percent": 0, "packing": 93}, "nominal_atomic_percent": {"C": 67.0, "H": 33.0}, "method": "One cell of this glass, which learned potentials quenched from the melt and DFT then relaxed. One cell's values scatter about the glass's. Springs hindered gas molecules from forming while it was hot, and where there is Si they also hinder any O from bonding to C or H. The density is an input. So fast a quench leaves far more dangling bonds than a real film has, and the composition may really crystallise or unmix. VASP then calculated the cells in r²SCAN+rVV10 at one k-point, without spin. A cell counts as relaxed if no force is over 0.15 eV/Å. A learned potential proposes how the ions follow a strain or a field, and directions in which it slides are pinned. That can leave one cell's modulus a fifth too high. The moduli are Voigt's averages, an upper bound. Neighbours are counted within 0.4 Å of the sum of their covalent radii but not across four-membered rings, and their means are over the atoms other than hydrogen. The mean bond length averages each kind of bond's median, and leaves out bonds to hydrogen. The formation energy is from the elements' crystals and molecules, whose runs had their own cutoff and k-meshes, with no correction. The electrons' responses are plain r²SCAN's. The spectrum is of independent electrons on a finer mesh, with the empty bands raised by HSE06's shift. The index is at 633 nm, from ε∞ in a finite field, with that spectrum's dispersion. A defect's absorption can pull a cell's index below √ε∞.", "check_against_measurements": {"summary": "Against measurements on deposited films, at their measured densities, this method's mean error, and its root-mean-square error in a change, were: Young's modulus 15% high and 31% (9 cases, and 4 with no value); index 31% high and 76% (10 cases, and 7 with no value); dielectric constant κ 4% low and 23% (13 cases, and 1 with no value). Over amorphous materials of all sorts, they were 1% high and 2% for 50 bond lengths, and 1% high and 13% for 53 coordination numbers. The index did no better than predicting no change. No formation energy or thermal conductivity was compared.", "properties": {"Young's modulus": {"bar": "missed, with an error in a change of 31%, against a bar of 22% and 143% for predicting no change", "least_change_taken_as_resolved": "37%"}, "dielectric constant κ": {"bar": "missed, with an error in a change of 23%, against a bar of 15% and 40% for predicting no change", "least_change_taken_as_resolved": "27%"}, "mean bond length": {"bar": "missed, with an error in a change of 2.7% among films, against a bar of 2% and 22% for predicting no change", "least_change_taken_as_resolved": "4%"}, "mean coordination number": {"bar": "missed, with an error in a change of 13% (15% among films), against a bar of 10% and 69% for predicting no change", "least_change_taken_as_resolved": "17%"}}, "failed": {"refractive index": "an error in a change of 76%, against a bar of 3.5% and 18% for predicting no change"}}, "atoms_in_the_cell": {"C": 86, "H": 42}, "density_g_per_cm3": 2.518, "youngs_modulus_gpa": 386.913, "mean_coordination": 3.605, "mean_bond_length_angstrom": 1.488, "formation_energy_ev_per_atom": 0.28, "pressure_gpa": 25.394, "bulk_modulus_gpa": 255.136, "shear_modulus_gpa": 155.106, "electronic_dielectric_constant": 6.162, "hse06_gap_between_levels_at_gamma_ev": 1.783, "failures": [], "structure_from_the_learned_potential": {"cubic_cell_side_angstrom": 8.917, "positions_angstrom": {"C": [[3.75, 4.392, 2.144], [4.54, 6.968, 1.908], [7.169, 2.56, 4.472], [7.663, 1.353, 3.677], [0.724, 0.152, 2.926], [0.177, 8.188, 7.374], [7.866, 4.291, 6.174], [6.729, 0.937, 2.592], [6.176, 8.531, 2.938], [7.434, 7.031, 4.687], [7.345, 3.706, 0.075], [8.771, 0.335, 6.39], [0.023, 4.27, 1.867], [1.293, 8.724, 8.27], [7.657, 7.782, 7.872], [0.287, 6.625, 2.355], [5.369, 8.386, 4.099], [1.891, 7.298, 4.014], [2.155, 5.31, 7.63], [4.164, 0.5, 2.127], [0.68, 2.708, 3.75], [7.301, 7.55, 3.238], [1.233, 5.44, 8.745], [6.73, 0.038, 7.577], [2.419, 3.099, 0.023], [7.503, 0.784, 1.25], [4.335, 3.618, 7.341], [1.983, 0.5, 5.202], [7.322, 3.705, 3.533], [3.419, 5.094, 0.975], [5.724, 3.307, 6.979], [0.711, 1.042, 5.666], [8.792, 3.919, 3.326], [0.496, 2.487, 5.285], [6.407, 4.543, 6.497], [2.201, 5.2, 5.221], [4.628, 8.186, 8.359], [6.647, 2.789, 8.032], [3.821, 2.456, 3.438], [8.902, 5.069, 6.45], [8.536, 1.876, 1.43], [2.265, 6.639, 5.181], [4.06, 1.068, 3.407], [3.809, 6.968, 8.46], [3.0, 6.513, 7.45], [3.67, 0.433, 8.561], [1.429, 4.667, 6.388], [4.644, 6.352, 3.099], [4.411, 5.02, 3.223], [8.137, 8.361, 1.206], [5.778, 8.29, 0.491], [7.717, 2.205, 7.101], [1.584, 8.605, 4.041], [4.324, 0.378, 6.065], [4.77, 4.418, 4.451], [3.417, 3.075, 2.291], [6.495, 0.628, 0.103], [7.421, 0.855, 6.616], [8.5, 5.672, 1.713], [4.631, 0.437, 4.597], [2.888, 8.749, 6.271], [8.196, 3.279, 1.052], [4.34, 3.126, 4.536], [6.162, 6.316, 4.921], [5.058, 7.025, 4.348], [7.467, 6.026, 0.781], [0.059, 1.56, 2.954], [6.998, 5.072, 8.863], [7.234, 7.447, 0.411], [1.659, 6.53, 2.777], [2.412, 4.582, 0.061], [4.383, 1.712, 8.682], [3.57, 1.13, 0.986], [5.146, 8.286, 1.837], [5.804, 1.885, 0.013], [1.512, 3.175, 6.193], [3.677, 2.843, 8.19], [6.122, 5.398, 7.746], [5.742, 5.101, 5.317], [5.311, 8.486, 7.023], [2.5, 0.4, 7.617], [8.586, 7.93, 2.54], [3.931, 6.345, 0.803], [8.022, 2.905, 5.734], [2.751, 7.279, 6.278], [2.666, 2.309, 1.297]], "H": [[1.381, 0.117, 2.044], [1.64, 7.974, 0.057], [6.026, 6.431, 7.537], [5.819, 2.402, 0.971], [0.618, 7.342, 6.867], [1.728, 2.873, 3.552], [1.763, 1.979, 1.772], [5.125, 5.127, 8.082], [6.912, 4.629, 3.873], [0.909, 0.633, 8.838], [6.129, 2.365, 4.672], [5.507, 7.559, 6.498], [8.3, 6.383, 4.723], [4.21, 6.936, 5.013], [1.486, 2.739, 8.536], [1.308, 2.702, 7.123], [6.803, 3.495, 2.599], [2.533, 1.354, 4.833], [0.175, 4.777, 3.913], [8.643, 2.183, 7.664], [7.418, 6.984, 7.201], [0.47, 1.629, 0.814], [2.251, 7.046, 2.009], [4.25, 1.384, 6.458], [7.794, 0.517, 4.339], [1.191, 6.37, 0.346], [1.909, 4.733, 4.301], [2.518, 2.907, 5.909], [6.995, 6.639, 2.732], [4.449, 2.541, 5.41], [6.821, 0.899, 5.72], [3.203, 4.853, 5.405], [2.278, 1.423, 7.383], [3.907, 4.491, 6.898], [5.953, 1.678, 2.483], [7.641, 7.854, 5.367], [0.118, 8.406, 0.656], [1.085, 4.195, 1.648], [2.035, 5.526, 2.797], [5.739, 2.491, 6.278], [8.71, 6.028, 6.865], [0.31, 4.933, 8.578]]}}, "structure_relaxed_by_dft": {"cubic_cell_side_angstrom": 8.917, "positions_angstrom": {"C": [[3.769, 4.398, 2.141], [4.531, 6.976, 1.909], [7.17, 2.556, 4.467], [7.667, 1.356, 3.659], [0.733, 0.153, 2.909], [0.177, 8.161, 7.367], [7.854, 4.288, 6.177], [6.737, 0.942, 2.568], [6.173, 8.539, 2.919], [7.447, 7.045, 4.698], [7.349, 3.695, 0.081], [8.779, 0.319, 6.377], [0.038, 4.26, 1.866], [1.29, 8.71, 8.266], [7.646, 7.77, 7.872], [0.28, 6.617, 2.368], [5.407, 8.405, 4.115], [1.92, 7.314, 3.996], [2.138, 5.315, 7.623], [4.156, 0.504, 2.137], [0.676, 2.709, 3.746], [7.298, 7.561, 3.25], [1.227, 5.437, 8.755], [6.731, 0.034, 7.576], [2.415, 3.097, 0.029], [7.516, 0.782, 1.231], [4.336, 3.601, 7.346], [1.997, 0.509, 5.205], [7.312, 3.71, 3.528], [3.422, 5.094, 0.972], [5.731, 3.3, 6.986], [0.713, 1.041, 5.66], [8.787, 3.914, 3.319], [0.488, 2.486, 5.278], [6.404, 4.541, 6.512], [2.187, 5.202, 5.203], [4.622, 8.192, 8.363], [6.65, 2.776, 8.035], [3.817, 2.468, 3.441], [8.884, 5.067, 6.465], [8.565, 1.864, 1.408], [2.292, 6.644, 5.169], [4.073, 1.077, 3.401], [3.802, 6.968, 8.457], [3.008, 6.505, 7.443], [3.66, 0.442, 8.561], [1.415, 4.681, 6.375], [4.648, 6.371, 3.109], [4.427, 5.033, 3.222], [8.13, 8.347, 1.201], [5.766, 8.294, 0.492], [7.718, 2.188, 7.102], [1.613, 8.619, 4.025], [4.324, 0.378, 6.066], [4.769, 4.437, 4.456], [3.414, 3.09, 2.298], [6.495, 0.625, 0.097], [7.427, 0.842, 6.607], [8.498, 5.67, 1.722], [4.665, 0.456, 4.601], [2.899, 8.749, 6.27], [8.218, 3.269, 1.034], [4.344, 3.142, 4.537], [6.172, 6.321, 4.945], [5.08, 7.038, 4.349], [7.434, 6.018, 0.804], [0.067, 1.56, 2.941], [6.988, 5.066, 8.883], [7.202, 7.441, 0.417], [1.67, 6.559, 2.762], [2.402, 4.583, 0.068], [4.377, 1.71, 8.711], [3.555, 1.143, 0.991], [5.147, 8.286, 1.839], [5.811, 1.886, 0.019], [1.501, 3.18, 6.184], [3.676, 2.838, 8.198], [6.119, 5.391, 7.759], [5.732, 5.117, 5.346], [5.312, 8.487, 7.028], [2.497, 0.395, 7.612], [8.583, 7.931, 2.54], [3.932, 6.346, 0.803], [8.016, 2.898, 5.732], [2.783, 7.27, 6.262], [2.654, 2.313, 1.307]], "H": [[1.387, 0.117, 2.025], [1.64, 7.97, 0.064], [6.018, 6.429, 7.566], [5.823, 2.414, 0.971], [0.604, 7.302, 6.865], [1.724, 2.892, 3.56], [1.747, 2.011, 1.792], [5.117, 5.127, 8.087], [6.912, 4.64, 3.865], [0.903, 0.623, 8.833], [6.137, 2.343, 4.673], [5.49, 7.553, 6.507], [8.318, 6.396, 4.733], [4.241, 6.981, 5.026], [1.485, 2.726, 8.537], [1.287, 2.723, 7.123], [6.791, 3.489, 2.596], [2.553, 1.367, 4.849], [0.175, 4.776, 3.899], [8.644, 2.177, 7.675], [7.409, 6.978, 7.187], [0.505, 1.623, 0.798], [2.204, 7.109, 1.973], [4.241, 1.387, 6.459], [7.802, 0.52, 4.321], [1.179, 6.369, 0.35], [1.859, 4.76, 4.28], [2.509, 2.909, 5.902], [6.997, 6.656, 2.737], [4.452, 2.552, 5.408], [6.825, 0.879, 5.71], [3.17, 4.805, 5.37], [2.265, 1.42, 7.381], [3.907, 4.47, 6.892], [5.982, 1.703, 2.444], [7.646, 7.86, 5.388], [0.108, 8.367, 0.651], [1.1, 4.172, 1.66], [2.081, 5.568, 2.771], [5.75, 2.492, 6.273], [8.674, 5.989, 6.958], [0.308, 4.91, 8.608]]}}, "run_times": ["melt and quenches on learned NEPs in LAMMPS, and an anneal on PET-MAD-S 1.6, 6 runs (128 to 132 atoms): 4,804 to 6,968 s each on 4 vCPUs (AMD EPYC, Intel Xeon).", "r²SCAN+rVV10 relaxation in VASP, 6 runs (128 to 132 atoms): 251 to 994 s each on 16 vCPUs (AMD EPYC, Intel Xeon).", "r²SCAN response to a field in VASP, with no result, 2 runs: 54 to 97 s each on 16 vCPUs (Intel Xeon).", "r²SCAN+rVV10 elastic constants in VASP, 6 runs (128 to 132 atoms): 645 to 1,467 s each on 16 vCPUs (AMD EPYC, Intel Xeon).", "HSE06 levels in VASP, 4 runs (128 to 132 atoms): 71 to 239 s each on 16 vCPUs (AMD EPYC, Intel Xeon).", "r²SCAN optical spectrum in VASP, 4 runs (128 to 132 atoms): 255 to 377 s each on 16 vCPUs (AMD EPYC, Intel Xeon).", "r²SCAN response to a field in VASP, 2 runs (128 atoms): 444 to 1,295 s each on 16 vCPUs (AMD EPYC, Intel Xeon).", "r²SCAN+rVV10 force constants in VASP, 2 runs (128 atoms): 483 to 903 s each on 16 vCPUs (AMD EPYC)."]}